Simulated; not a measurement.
{"formula": "Ti5Al2C3", "space_group": "R-3m", "property": "core-level shift in X-ray photoemission", "of": {"line": "Ti 2p", "reference": "titanium, in space group 194"}, "method": {"name": "r²SCAN without spin–orbit coupling, with a core electron lifted to the Fermi level on one atom in a supercell of 160 atoms, and the valence electrons relaxed (ΔSCF). Our own script subtracts the reference crystal's result", "program": "VASP 6.6.1", "known_error": "In our tests on 43 lines of metals it missed the measured shifts by 0.3 eV on average, and Pd's and Pt's in intermetallics were about 0.6 too high."}, "notes": ["The sites of Ti are numbered as the structure lists them, and a value without a site is the mean over its atoms.", "A positive shift is a higher binding energy than the reference's. The initial-state part is from the level's depth in the ground state, and the screening part is positive where the hole is screened less well than in the reference. Satellites, vibrations and surfaces are left out.", "The level's depth is from the crystal's own cell, and the screening part from two runs of the supercell with the same settings, with the hole and without. There the hole's atom is a species of its own, and the others may have softer PAW files.", "The reference was calculated at its measured structure."], "structure": {"cell": {"a": 3.064, "c": 48.531}, "sites": [["Ti", "3a", 0, 0, 0], ["Ti", "6c", 0, 0, 0.1903], ["Ti", "6c", 0, 0, 0.2845], ["Al", "6c", 0, 0, 0.0961], ["C", "3b", 0, 0, 0.5], ["C", "6c", 0, 0, 0.36]], "relaxed_in": "r²SCAN", "starting_structure": "a calculated one from the Materials Project"}, "values": {"binding_energy_from_the_fermi_level_eV": 453.89, "binding_energy_shift_eV": 0.09, "initial_state_part_eV": -0.23, "screening_part_eV": 0.32, "binding_energy_from_the_fermi_level_by_site_eV": {"Ti1": 454.11, "Ti2": 453.82, "Ti3": 453.85}, "binding_energy_shift_by_site_eV": {"Ti1": 0.31, "Ti2": 0.02, "Ti3": 0.05}, "initial_state_part_by_site_eV": {"Ti1": -0.14, "Ti2": -0.24, "Ti3": -0.27}, "screening_part_by_site_eV": {"Ti1": 0.45, "Ti2": 0.26, "Ti3": 0.32}, "counted_from": "the Fermi level", "reference_counted_from": "the Fermi level"}, "ground_state": {"method": "r²SCAN", "program": "our DFT code", "energy_above_hull_meV_per_atom": 0, "magnetic_order": "none"}, "run_times": {"this_property": ["VASP, r²SCAN ground state with its core levels, 2 runs: 37 s (2 atoms, 6,776 k-points) and 86 s (10 atoms, 676 k-points) on 16 vCPUs.", "VASP, r²SCAN ΔSCF core-level binding energy from a ground state and a core-hole run, 4 runs: from 8.3 min (36 atoms, 4×4×4 k-mesh) to 82 min (160 atoms, 16 k-points) on 16 vCPUs, summing to 3.6 h.", "Together these used 58 vCPU-hours.", "Its runs, timed or not, include those on its reference."]}}